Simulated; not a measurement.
{"formula": "C9H6FNO2", "space_group": "P2_1/c", "property": "refractive index and optical absorption", "method": {"name": "r²SCAN+rVV10 by independent particles, moved to HSE06's gap, without excitons, local fields, phonons or spin–orbit coupling", "program": "dft", "known_error": "In our tests on three crystals of molecules or rare-gas atoms the refractive index was 6 to 9% too high, partly because their relaxed cells are denser than the measured ones."}, "notes": ["Local fields, which are strong in a molecule or a molecular ion, would lower the index most along its bonds, and can halve the birefringence, though they hardly changed a carbonate's.", "The onsets rest on HSE06's gap, which is too narrow in such crystals, and leave out excitons, which lower a real edge and so take back much of that error, or reverse it. In our two tests, that gap lay 0.3 and 0.4 eV above the measured edge of absorption.", "Coordinates of k are in the reciprocal axes of the conventional cell.", "The remaining notes are on the crystal's structure and ground state.", "In a crystal of molecules, the gap in r²SCAN+rVV10 was typically 35 to 45% narrower than by G₀W₀ in our tests."], "structure": {"cell": {"a": 4.297, "b": 10.705, "c": 15.802, "beta": 98.39}, "sites": [["C", "4e", 0.0051, 0.0291, 0.2079], ["C", "4e", 0.0743, 0.6223, 0.4355], ["C", "4e", 0.1389, 0.5335, 0.3759], ["C", "4e", 0.15, 0.2131, 0.0891], ["C", "4e", 0.2351, 0.1195, 0.2331], ["C", "4e", 0.3015, 0.2099, 0.173], ["C", "4e", 0.3867, 0.7521, 0.2046], ["C", "4e", 0.4366, 0.1483, 0.3115], ["C", "4e", 0.4654, 0.0826, 0.3912], ["H", "4e", 0.0656, 0.0398, 0.7485], ["H", "4e", 0.2053, 0.2168, 0.5442], ["H", "4e", 0.204, 0.6195, 0.4994], ["H", "4e", 0.2079, 0.6995, 0.662], ["H", "4e", 0.3363, 0.5831, -0.0086], ["H", "4e", 0.3713, 0.64, 0.8161], ["O", "4e", 0.3204, 0.5168, 0.9003], ["O", "4e", 0.3426, 0.6337, 0.0455], ["N", "4e", 0.4675, 0.7117, 0.7863], ["F", "4e", 0.3597, 0.0539, 0.9024]], "relaxed_in": "r²SCAN+rVV10", "starting_structure": "a measured one from the Crystallography Open Database"}, "values": {"refractive_index_at_long_wavelengths": 1.83, "electronic_permittivity": 3.35, "refractive_index_at_589_nm": 1.9, "refractive_index_at_589_nm_by_polarisation": {"at 21° from a": 1.7, "along b": 1.86, "at 30° from c": 2.1}, "birefringence_at_long_wavelengths": 0.352, "birefringence_at_589_nm": 0.405, "abbe_number": 16, "onset_of_direct_absorption_at_1_per_μm_eV": 4.08, "onset_above_band_gap_eV": 0.1, "onset_of_direct_absorption_at_10_per_μm_eV": 4.29, "direct_absorption_at_589_nm_per_μm": 0, "efficiency_of_an_ideal_solar_cell_0.5_μm_thick_by_direct_absorption_percent": 0.0}, "ground_state": {"method": "r²SCAN+rVV10", "program": "dft", "energy_above_hull_meV_per_atom": 229, "magnetic_order": "none"}, "notes_on_the_results": {"notes": ["Every transition is moved up by 0.75 eV, which makes the least direct gap 4.08 eV, as in HSE06. The band gap in HSE06 is 3.98 eV, and without phonons nothing is absorbed between the two.", "The transition across r²SCAN+rVV10's least direct gap, at the zone-boundary point k = (0.5, 0, 0), is weak: its Kane energy 2|p|²/m is 0.65 eV, as a mean over polarisations. That is summed over the 2 transitions within about 0.03 eV of the lowest. The first transition at that point whose mean Kane energy is 1 eV or more lies 0.28 eV higher.", "Some polarisation reaches 1 per μm at 4.08 eV, and at 4.24 eV all of them do, a spread of 0.16 eV. The first polarisation lies at 45° from a and the last at 35° from a, 80° apart.", "Up to 11 eV, the mean ε₂, smoothed by 0.1 eV, has 5 peaks, of which the lowest in energy and the most prominent are 5.7 at 4.5 eV, 4.0 at 5.0 eV, 4.6 at 6.2 eV and 1.6 at 7.6 eV.", "The remaining notes are on the crystal's structure and ground state.", "Its volume ends 8% smaller than in the measured structure from which it began. The calculation leaves out thermal and zero-point expansion."]}, "run_times": {"this_property": ["HSE06 single point with band energies (76 atoms, 10 k-points, bands at 7 k-points): 41 s on 32 vCPUs (Intel Xeon).", "r²SCAN+rVV10 single point with independent-particle optics (76 atoms, 28 k-points, 310 bands, k·p interpolation between the k-points): 62 s on 16 vCPUs (Intel Xeon).", "r²SCAN+rVV10 single point with independent-particle optics (76 atoms, 28 k-points, 1 k-point for the optics, 105 empty bands): 42 s on 16 vCPUs (Intel Xeon).", "Together these used 50 vCPU-minutes."]}}